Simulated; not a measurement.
{"formula": "CoCr2O4", "space_group": "Fd-3m", "property": "refractive index and optical absorption", "method": {"name": "r²SCAN+U by independent particles, moved to HSE06's gap, without excitons, local fields, phonons or spin–orbit coupling", "program": "dft", "known_error": "We have no test on magnets, and in our tests on 54 other crystals with direct gaps over 1.2 eV, it missed the refractive index measured below the gap by 3% on average."}, "notes": ["In a magnet one shift for all transitions is crude, and those within an ion's own shell, which colour many such crystals, are missing.", "The onsets share the error of HSE06's gap. In our tests on 44 magnetic insulators of 3d metals, HSE06 missed the measured gap, mostly an edge of absorption, by 0.7 eV on average, and was usually too wide.", "Coordinates of k are in the reciprocal axes of the conventional cell.", "The remaining notes are on the crystal's structure and ground state.", "In our tests on oxides, the gap in r²SCAN with a U missed measured ones by 0.5 eV on average, and was about as often too wide as too narrow.", "r²SCAN+U can choose the wrong magnetic order, or give one to a crystal that really has none."], "values": {"refractive_index_at_long_wavelengths": 2.14, "electronic_permittivity": 4.57, "refractive_index_at_589_nm": 2.2, "abbe_number": 23, "onset_of_direct_absorption_at_1_per_μm_eV": 3.91, "onset_above_band_gap_eV": 0.03, "onset_of_direct_absorption_at_10_per_μm_eV": 4.04, "direct_absorption_at_589_nm_per_μm": 0, "efficiency_of_an_ideal_solar_cell_0.5_μm_thick_by_direct_absorption_percent": 0.1}, "structure": {"origin_choice": 2, "cell": {"a": 8.351}, "sites": [["Co", "8a", 0.125, 0.125, 0.125], ["Cr", "16d", 0.5, 0.5, 0.5], ["O", "32e", 0.2619, 0.2619, 0.2619]], "relaxed_in": "r²SCAN+U (U = 2.3 eV on Co and 1 eV on Cr)", "starting_structure": "a measured one from the Crystallography Open Database"}, "ground_state": {"method": "r²SCAN+U", "program": "dft", "energy_above_hull_meV_per_atom": 0, "magnetic_order": "ferrimagnetic"}, "notes_on_the_results": {"notes": ["Every transition is moved up by 1.23 eV, which makes the least direct gap 3.91 eV, as in HSE06. The band gap in HSE06 is 3.88 eV, and without phonons nothing is absorbed between the two.", "The transition across r²SCAN+U's least direct gap, at a point near k = (0.95, 0, 0), is weak: its Kane energy 2|p|²/m is 0.82 eV, as a mean over polarisations. That is summed over the 3 transitions within about 0.03 eV of the lowest. The first transition at that point whose mean Kane energy is 1 eV or more lies 2.21 eV higher.", "Up to 11 eV, the mean ε₂, smoothed, has peaks of 2.7 at 4.8 eV and 8.0 at 8.1 eV."]}, "run_times": {"this_property": ["HSE06 single point with band energies (14 atoms, 4×4×4 k-mesh, bands at 2 k-points, spin-polarised): 41 s on 16 vCPUs (AMD EPYC).", "r²SCAN+U single point with independent-particle optics, 2 runs (14 atoms, 7×7×7 k-mesh, spin-polarised): 28 s (1 k-point for the optics, 51 empty bands) and 4.6 min (66 empty bands) on 4 vCPUs (AMD EPYC).", "Together these used 31 vCPU-minutes."]}}